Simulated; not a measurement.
{"formula": "SrCuSb", "space_group": "P6_3/mmc", "property": "surface energy and work function", "of": {"face": "(1 0 -1 2)", "termination": "CuSb, with 2 Sr at 0.49 Å beneath it as cut"}, "method": {"name": "r²SCAN+rVV10 on a slab", "program": "dft", "known_error": "In our r²SCAN tests, work functions were 0.2 eV too low on average and up to 0.7 (37 faces of 16 crystals), and five elements' mean surface energies within 21% of measurement; compounds' are untested."}, "notes": ["Those differ slightly, which adds to the error of any difference between the runs, and can by itself fail a check.", "The surface stress is rough: in our test on one face of a metal, it went from 0.8 to 1.9 N/m with the mesh and the thickness.", "The cut breaks 11.4 Sr–Cu (3.40 Å), 11.4 Sr–Sb (3.40 Å) and 3.8 Cu–Sb (2.59 Å) bonds per nm², for the two new faces together.", "The slab is bare and stoichiometric. A learned potential (PET-OMat) chose its cut and starting positions, from which r²SCAN+rVV10 relaxed it. A reconstruction may have been missed, and no other thickness was tried.", "The values leave out spin–orbit coupling."], "caution": "The crystal's structure or ground state is in some doubt; see the notes after the results.", "structure": {"cell": {"a": 4.494, "c": 8.806}, "sites": [["Sr", "2a", 0, 0, 0], ["Cu", "2c", "1/3", "2/3", 0.25], ["Sb", "2d", "1/3", "2/3", 0.75]], "relaxed_in": "r²SCAN+rVV10", "starting_structure": "a calculated one from the Materials Project", "slab": {"atoms": 30, "thickness_A": 14.6, "surface_cell": {"a": 4.49, "b": 11.75, "gamma": 90.0}}}, "values": {"surface_energy_J_per_m2": 0.89, "work_function_eV": 3.44, "tensile_surface_stress_averaged_over_directions_N_per_m": 0.1, "outer_atoms_move_out_from_slab_middle_A": {"Cu": -0.31, "Sb": 0.01}}, "ground_state": {"method": "r²SCAN+rVV10", "program": "dft", "energy_above_hull_meV_per_atom": 0, "magnetic_order": "none"}, "notes_on_the_results": {"notes": ["The remaining notes are on the crystal's structure and ground state.", "In r²SCAN+rVV10, a gap as narrow as this crystal's is often half the real one, or less."]}, "run_times": {"this_property": ["The learned potential PET-OMat, first guess at the structure, which DFT may not use (6 atoms): 7 s on 4 vCPUs (AMD EPYC).", "The learned potential PET-OMat, screening and relaxations of candidate slabs, 4 runs (at most 128 atoms): from 25 s (1 face) to 3.6 min (13 faces) on 16 vCPUs (AMD EPYC), summing to 5.0 min.", "r²SCAN+rVV10 relaxation in a fixed cell, 3 runs (cell with vacuum): from 41 s (24 atoms, 45 k-points, 4 steps) to 66 s (30 atoms, 36 k-points, 5 steps) on 16 vCPUs (AMD EPYC), summing to 2.5 min.", "r²SCAN+rVV10 single point, 3 runs: from 26 s (12 atoms, 728 k-points) to 50 s (30 atoms, 65 k-points, cell with vacuum) on 16 vCPUs (AMD EPYC), summing to 2.0 min.", "r²SCAN+rVV10 single point, 2 runs (6 atoms): 74 s (1,547 k-points) and 1.9 min (1,495 k-points) on 4 vCPUs (AMD EPYC).", "r²SCAN+rVV10 single point (24 atoms, 91 k-points, cell with vacuum): 1.8 min on 16 vCPUs (AMD EPYC).", "r²SCAN+rVV10 single point with band energies (24 atoms, 91 k-points, bands at 26 k-points, cell with vacuum): 68 s on 16 vCPUs (AMD EPYC).", "Together these used 3.5 vCPU-hours.", "These runs were for 3 cuts of its faces together."]}}